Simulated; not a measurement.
{"formula": "MgGaVO4", "space_group": "P4_122", "property": "refractive index and optical absorption", "method": {"name": "r²SCAN+U by independent particles, moved to HSE06's gap, without excitons, local fields, phonons or spin–orbit coupling", "program": "dft", "known_error": "We have no test on magnets, and in our tests on 54 other crystals with direct gaps over 1.2 eV, it missed the refractive index measured below the gap by 3% on average."}, "notes": ["In a magnet one shift for all transitions is crude, and those within an ion's own shell, which colour many such crystals, are missing.", "The onsets share the error of HSE06's gap. In our tests on seven magnetic oxides of Ti or V, HSE06's gap was 0.9 to 2.2 eV wider than the measured one.", "The remaining notes are on the crystal's structure and ground state.", "In our tests on oxides, the gap in r²SCAN with a U missed measured ones by 0.5 eV on average, and was about as often too wide as too narrow.", "r²SCAN+U can choose the wrong magnetic order, or give one to a crystal that really has none."], "values": {"refractive_index_at_long_wavelengths": 1.92, "electronic_permittivity": 3.67, "refractive_index_at_589_nm": 1.95, "refractive_index_at_589_nm_by_polarisation": {"across c": 1.98, "along c": 1.9}, "birefringence_at_long_wavelengths": 0.064, "birefringence_at_589_nm": 0.073, "abbe_number": 32, "onset_of_direct_absorption_at_1_per_μm_eV": 3.35, "onset_above_band_gap_eV": 0.33, "onset_of_direct_absorption_at_10_per_μm_eV": 5.46, "direct_absorption_at_589_nm_per_μm": 0, "efficiency_of_an_ideal_solar_cell_0.5_μm_thick_by_direct_absorption_percent": 1.5}, "structure": {"cell": {"a": 5.863, "c": 8.391}, "sites": [["Mg", "4a", 0, 0.2485, 0], ["Ga", "4c", 0.2486, 0.2486, 0.375], ["V", "4b", 0.5, 0.2501, 0], ["O", "8d", 0.0127, 0.2567, 0.7522], ["O", "8d", 0.2555, 0.4904, 0.9956]], "relaxed_in": "r²SCAN+U (U = 1 eV on V)", "starting_structure": "a calculated one from the Open Quantum Materials Database"}, "ground_state": {"method": "r²SCAN+U", "program": "dft", "energy_above_hull_meV_per_atom": 0, "magnetic_order": "antiferromagnetic"}, "notes_on_the_results": {"notes": ["Every transition is moved up by 1.54 eV, which makes the least direct gap 3.09 eV, as in HSE06. The band gap in HSE06 is 3.02 eV, and without phonons nothing is absorbed between the two.", "The transition across r²SCAN+U's least direct gap, at Γ, is forbidden or nearly so: its Kane energy 2|p|²/m is under 0.01 eV. No transition at that point up to 3.0 eV higher has a mean Kane energy of 1 eV.", "The polarisations' onsets lie close together: their spread, from where one reaches 1 per μm to where all do, is 0.04 eV.", "Up to 10 eV, the mean ε₂, smoothed by 0.1 eV, has peaks of 0.39 at 3.5 eV, 2.2 at 6.0 eV and 5.2 at 9.0 eV.", "Sunlight (AM1.5G) offers 1.8 mA/cm² above the band gap of 3.02 eV, of which a film 500 nm thick on a mirror, with no reflection at its front, absorbs 0.6 by direct transitions. With only the radiative loss of a perfect absorber with that gap, a film's efficiency would be 1.5%."]}, "run_times": {"this_property": ["HSE06 single point (28 atoms, 32 k-points, spin-polarised): 87 s on 16 vCPUs (AMD EPYC).", "r²SCAN+U single point with independent-particle optics (28 atoms, 150 k-points, 75-point k-mesh for the optics, 210 bands, k·p interpolation between the k-points, spin-polarised): 94 s on 16 vCPUs (AMD EPYC).", "r²SCAN+U single point with independent-particle optics (28 atoms, 150 k-points, 1 k-point for the optics, 57 empty bands, spin-polarised): 96 s on 16 vCPUs (AMD EPYC).", "Together these used 74 vCPU-minutes."]}}